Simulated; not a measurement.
{"material": "amorphous SiO₂/largely crystalline HfO₂ with an oxide layer of 50% Nb and 50% P", "family": "dipole layers between amorphous silica and largely crystalline hafnia", "design": {"dopant": "P", "codopant": "Nb", "share": 50}, "added_cations_1e14_per_cm2": {"Nb": 3.63, "P": 3.63}, "method": "Learned potentials made this structure. NEP89 quenched the two films, and PET-MAD relaxed them, and then, with every mass set to 25 u, melted the middle of the stack at 5000 K, held it at 3200 K for 4.5 ps, cooled it to 1400 K in 9 ps and then to 100 K, and relaxed it. r²SCAN at 500 eV (PAW, Γ point, dipole correction) then relaxed it for up to 12 steps, towards 0.12 eV/Å. Atoms tagged 0 stayed where the potentials put them, and those tagged 2 moved as one body. The undoped stacks' and crystalline oxides' values were calculated beforehand in the DFT code, with the same PAW files. A threshold shift is the vacuum step of a blank, which is the same stack with a layer of HfO₂, less this stack's. In trials with P alone, no chain of bonds joined the silica to the hafnia in 3 of 16 cells. The shift of such a cell is that of two separate faces with the oxide between them, and not of a bonded gate stack.", "check_against_measurements": "This method missed its check: for six elements, differences between mean shifts were 0.32 V off, where 0.25 was allowed and predicting no change gives 0.44. That supports a large change's direction, and not its size. The other quantities are unchecked. No measured shift was compared for Nb. No measured shift was compared for P.", "limits": "There is no silicon channel, gate metal or fixed charge, and the layer was put at the interface by hand. The potentials have no explicit long-range electrostatics. PET-MAD's energies favour large dipoles more than r²SCAN's do, so it probably exaggerates differences between layers. The slab's free faces can set its gap. The melt's height is fixed by an assumed volume for each oxide, which the added thickness mostly repeats.", "note": "This is one small glass. Its step scatters from glass to glass by 0.6 to 1.2 V, depending on the layer, so only the mean of many is a prediction. A state's shares are as the DFT code divides it among the atoms, and another division would give other shares.", "zero_of_the_shifts": "The blank only adds HfO₂ to HfO₂, which should shift nothing, yet its vacuum step lies 0.26 ± 0.05 V from that of the stack with no layer, for an unknown cause. So the zero of these shifts is unsure by about that much, and those from the blank were mostly more negative than the measured ones.", "threshold_shift_of_all_cells_V": {"mean": -0.368, "standard_error": 0.099, "cells": 125, "mean_from_the_stack_with_no_layer": -0.098}, "r2SCAN": {"vacuum_step_hafnia_less_silica_eV": -3.463, "slab_gap_eV": 1.243, "highest_filled_state_shares": {"Si": 0.05, "O": 0.95, "Hf": 0.0, "P": 0.0, "Nb": 0.0}, "lowest_empty_state_shares": {"Si": 0.0, "O": 0.31, "Hf": 0.03, "P": 0.01, "Nb": 0.64}, "threshold_shift_V": 1.685, "largest_force_left_eV_per_angstrom": 0.103, "dopants": {"Nb": {"effective_coordination_number": 5.18, "oxygen_bond_angstrom": 1.945, "share_of_its_oxygens_on_Si": 0.1, "share_of_its_oxygens_on_Hf": 0.3}, "P": {"effective_coordination_number": 3.99, "oxygen_bond_angstrom": 1.533, "share_of_its_oxygens_on_Si": 0.19, "share_of_its_oxygens_on_Hf": 0.19}}, "Si_O_Si_bridges": 46, "oxygens_on_one_Si": 5, "O_O_bonds": 0}, "structure_from_the_learned_potentials": {"cell_angstrom": [10.5, 10.5, 30.0], "elements": "Si O O Si O O O O O O O O O O Si O O O O Si O Si O Si O O O Si O O Si O Si Si O O O O O Si O O Si Si Si Si Si O O O O O O Si Si O O O Si Si Si Si O O O O O O Si Si O O O O O Hf O O Hf Hf O O O Hf Hf O Hf O Hf O O Hf O O O O O O O O O O Hf Hf O Hf O Hf Hf Hf O O Hf O O O O O O O O Hf O O O O O O Hf O O Hf O Hf Hf O Hf O Hf Hf Hf O O O O O O O O O O P Nb O O O P O O P O P Nb Nb O O O O O Nb O O", "tags": "0110000011001011011111110101001001100110111010111110011011000011000001101222211212122212221112222212212111211111211122111211212112221111222121221111111111111111111111111111", "positions_angstrom": [[5.218, 5.362, 7.929], [1.235, 6.343, 11.8], [8.407, 4.164, 9.543], [4.324, 3.213, 6.04], [1.137, 1.319, 5.856], [6.629, 0.207, 6.058], [0.399, 10.289, 8.01], [4.559, 6.758, 7.37], [0.63, 4.53, 9.464], [2.711, 1.839, 12.449], [2.836, 3.386, 5.398], [2.194, 7.564, 6.586], [0.909, 8.244, 9.901], [7.838, 1.337, 8.175], [0.819, 2.982, 8.994], [9.596, 6.411, 10.021], [4.456, 1.588, 6.168], [9.137, 9.37, 9.805], [5.901, 7.281, 12.156], [9.376, 1.639, 12.025], [5.344, 5.21, 9.513], [4.314, 9.935, 9.38], [3.464, 0.509, 10.222], [5.589, 3.804, 10.366], [0.028, 6.51, 5.437], [9.706, 0.077, 12.262], [10.154, 7.907, 7.591], [0.181, 7.195, 10.932], [5.563, 3.87, 5.164], [4.366, 4.037, 7.462], [1.559, 2.669, 13.222], [4.326, 9.26, 6.217], [7.028, 4.199, 5.866], [9.638, 5.082, 9.088], [9.778, 8.037, 11.991], [3.38, 8.829, 8.582], [7.637, 2.713, 6.074], [5.178, 9.222, 10.58], [4.132, 3.085, 10.605], [1.472, 2.885, 6.134], [3.763, 5.778, 12.136], [7.46, 9.371, 11.861], [5.95, 8.874, 11.944], [0.607, 7.782, 6.267], [2.307, 5.726, 12.815], [0.201, 0.11, 6.388], [9.011, 9.354, 11.439], [6.04, 4.524, 11.784], [0.125, 2.519, 12.509], [8.124, 2.231, 12.931], [5.351, 9.652, 13.336], [1.792, 2.91, 7.726], [9.182, 0.542, 6.077], [5.343, 5.797, 12.455], [8.246, 2.505, 9.269], [9.522, 5.233, 7.487], [6.564, 2.705, 9.773], [1.587, 2.236, 10.198], [10.381, 8.952, 8.823], [7.81, 1.194, 6.574], [5.103, 0.162, 6.61], [3.623, 8.076, 7.156], [9.88, 2.485, 8.539], [8.785, 1.706, 10.589], [5.194, 0.178, 8.218], [0.514, 9.245, 5.553], [6.644, 5.122, 7.161], [0.252, 3.848, 5.661], [9.777, 5.136, 5.9], [3.032, 1.931, 10.83], [1.917, 4.238, 13.268], [8.309, 4.967, 5.178], [9.681, 0.896, 16.831], [5.418, 8.406, 23.012], [5.419, 5.687, 22.827], [1.921, 6.941, 24.409], [1.92, 5.688, 22.827], [1.84, 10.078, 18.969], [8.903, 5.828, 20.611], [5.416, 1.686, 24.401], [7.205, 9.588, 21.137], [3.666, 0.393, 24.765], [7.46, 1.538, 20.391], [7.167, 9.524, 23.298], [0.168, 4.278, 23.315], [1.915, 3.161, 23.019], [1.384, 8.223, 19.042], [7.165, 2.833, 24.835], [8.915, 1.686, 24.403], [8.918, 3.164, 23.022], [6.718, 1.103, 17.244], [3.615, 3.436, 19.245], [2.438, 7.562, 17.416], [7.167, 8.088, 24.831], [1.911, 0.437, 22.814], [8.922, 5.692, 22.833], [8.915, 0.439, 22.814], [1.92, 8.408, 23.011], [0.102, 6.873, 20.21], [0.166, 2.832, 24.836], [5.416, 0.435, 22.813], [3.635, 10.191, 21.16], [3.668, 4.276, 23.308], [1.811, 0.513, 20.672], [10.286, 1.569, 20.035], [5.476, 5.854, 20.719], [3.67, 8.089, 24.83], [1.834, 5.761, 20.782], [6.886, 3.222, 19.524], [0.365, 3.336, 19.279], [7.287, 6.996, 21.034], [5.341, 4.568, 19.163], [5.419, 6.94, 24.41], [4.859, 4.318, 16.012], [2.689, 7.398, 20.278], [3.669, 4.719, 21.122], [7.165, 0.391, 24.77], [3.671, 5.644, 24.782], [5.057, 2.224, 20.068], [2.207, 2.416, 20.259], [4.198, 2.441, 17.554], [3.669, 9.524, 23.294], [7.088, 4.464, 21.135], [7.072, 3.521, 17.475], [7.169, 5.644, 24.788], [5.296, 7.238, 19.406], [8.919, 8.41, 23.02], [0.148, 4.439, 21.131], [8.943, 0.191, 20.543], [5.418, 3.16, 23.016], [0.176, 5.645, 24.791], [1.915, 1.686, 24.402], [8.846, 4.183, 19.294], [5.488, 0.357, 20.623], [6.928, 8.267, 19.438], [0.181, 9.704, 21.13], [0.17, 9.526, 23.296], [0.163, 0.391, 24.771], [8.921, 6.943, 24.416], [8.409, 5.158, 17.298], [7.168, 4.278, 23.313], [1.945, 4.692, 19.04], [3.666, 2.834, 24.831], [0.173, 8.089, 24.829], [2.46, 6.582, 14.202], [8.005, 0.824, 14.928], [5.008, 0.973, 15.132], [1.402, 2.178, 14.789], [8.14, 6.574, 18.682], [3.812, 9.313, 15.234], [6.323, 9.415, 15.723], [8.024, 2.283, 14.454], [2.787, 7.737, 15.654], [5.681, 9.794, 19.052], [4.506, 6.779, 15.942], [8.914, 8.792, 15.869], [10.051, 7.825, 16.268], [1.409, 2.28, 17.728], [9.606, 6.377, 16.083], [5.198, 9.967, 14.865], [8.363, 9.797, 18.611], [5.473, 5.644, 15.577], [8.055, 10.368, 16.725], [0.272, 2.352, 16.311], [6.833, 5.896, 16.195], [6.736, 3.011, 14.795], [9.206, 3.03, 15.077], [10.35, 8.083, 17.734], [0.818, 8.166, 15.439], [5.612, 2.449, 16.408], [5.626, 5.622, 14.054], [10.151, 3.917, 17.278]]}, "structure_after_r2SCAN": {"cell_angstrom": [10.5, 10.5, 30.0], "elements": "Si O O Si O O O O O O O O O O Si O O O O Si O Si O Si O O O Si O O Si O Si Si O O O O O Si O O Si Si Si Si Si O O O O O O Si Si O O O Si Si Si Si O O O O O O Si Si O O O O O Hf O O Hf Hf O O O Hf Hf O Hf O Hf O O Hf O O O O O O O O O O Hf Hf O Hf O Hf Hf Hf O O Hf O O O O O O O O Hf O O O O O O Hf O O Hf O Hf Hf O Hf O Hf Hf Hf O O O O O O O O O O P Nb O O O P O O P O P Nb Nb O O O O O Nb O O", "tags": "0110000011001011011111110101001001100110111010111110011011000011000001101222211212122212221112222212212111211111211122111211212112221111222121221111111111111111111111111111", "positions_angstrom": [[5.218, 5.362, 7.929], [1.161, 6.257, 11.759], [8.383, 4.147, 9.541], [4.324, 3.213, 6.04], [1.137, 1.319, 5.856], [6.629, 0.207, 6.058], [0.399, 10.289, 8.01], [4.559, 6.758, 7.37], [0.608, 4.524, 9.471], [2.631, 1.732, 12.448], [2.836, 3.386, 5.398], [2.194, 7.564, 6.586], [0.892, 8.224, 9.909], [7.838, 1.337, 8.175], [0.81, 2.982, 8.984], [9.545, 6.399, 9.994], [4.456, 1.588, 6.168], [9.123, 9.346, 9.808], [5.889, 7.189, 12.055], [9.325, 1.568, 11.997], [5.324, 5.169, 9.519], [4.31, 9.93, 9.362], [3.437, 0.469, 10.225], [5.55, 3.752, 10.355], [0.028, 6.51, 5.437], [9.682, 0.02, 12.262], [10.154, 7.907, 7.591], [0.138, 7.16, 10.902], [5.563, 3.87, 5.164], [4.366, 4.037, 7.462], [1.479, 2.579, 13.198], [4.326, 9.26, 6.217], [7.028, 4.199, 5.866], [9.614, 5.062, 9.076], [9.751, 7.986, 11.988], [3.38, 8.829, 8.582], [7.637, 2.713, 6.074], [5.185, 9.201, 10.543], [4.097, 3.034, 10.635], [1.472, 2.885, 6.134], [3.695, 5.75, 12.1], [7.431, 9.309, 11.889], [5.928, 8.786, 11.887], [0.607, 7.782, 6.267], [2.233, 5.622, 12.742], [0.201, 0.11, 6.388], [8.981, 9.298, 11.437], [5.982, 4.445, 11.8], [0.025, 2.488, 12.523], [8.012, 2.057, 12.89], [5.228, 9.468, 13.292], [1.792, 2.91, 7.726], [9.182, 0.542, 6.077], [5.279, 5.743, 12.399], [8.236, 2.497, 9.258], [9.522, 5.233, 7.487], [6.548, 2.672, 9.783], [1.557, 2.23, 10.204], [10.381, 8.952, 8.823], [7.81, 1.194, 6.574], [5.103, 0.162, 6.61], [3.623, 8.076, 7.156], [9.873, 2.486, 8.54], [8.772, 1.669, 10.562], [5.194, 0.178, 8.218], [0.514, 9.245, 5.553], [6.644, 5.122, 7.161], [0.252, 3.848, 5.661], [9.777, 5.136, 5.9], [2.991, 1.883, 10.83], [1.887, 4.135, 13.22], [8.309, 4.967, 5.178], [9.486, 0.582, 16.737], [5.034, 8.074, 22.968], [5.036, 5.355, 22.784], [1.538, 6.609, 24.365], [1.537, 5.356, 22.784], [1.548, 9.722, 18.954], [8.557, 5.517, 20.564], [5.032, 1.354, 24.357], [6.828, 9.256, 21.083], [3.283, 0.061, 24.722], [7.091, 1.233, 20.365], [6.784, 9.191, 23.254], [-0.215, 3.946, 23.271], [1.532, 2.829, 22.975], [1.141, 7.858, 19.002], [6.781, 2.501, 24.791], [8.531, 1.354, 24.36], [8.534, 2.832, 22.978], [6.513, 0.9, 17.172], [3.24, 3.069, 19.134], [2.192, 7.226, 17.397], [6.784, 7.755, 24.787], [1.528, 0.105, 22.77], [8.538, 5.36, 22.79], [8.531, 0.107, 22.771], [1.536, 8.076, 22.967], [-0.213, 6.538, 20.185], [-0.218, 2.5, 24.793], [5.033, 0.103, 22.77], [3.266, 9.856, 21.13], [3.284, 3.944, 23.264], [1.43, 0.18, 20.632], [9.929, 1.22, 19.94], [5.078, 5.538, 20.654], [3.286, 7.757, 24.786], [1.491, 5.402, 20.75], [6.513, 2.909, 19.467], [0.015, 3.0, 19.238], [6.912, 6.666, 20.967], [4.949, 4.241, 19.123], [5.035, 6.607, 24.366], [4.661, 4.111, 15.822], [2.418, 7.017, 20.288], [3.304, 4.345, 21.097], [6.781, 0.059, 24.726], [3.288, 5.312, 24.738], [4.687, 1.873, 19.953], [1.85, 2.071, 20.215], [3.94, 2.234, 17.407], [3.285, 9.192, 23.25], [6.699, 4.138, 21.083], [6.75, 3.304, 17.434], [6.785, 5.312, 24.744], [4.973, 6.896, 19.295], [8.535, 8.078, 22.976], [-0.218, 4.1, 21.097], [8.563, -0.125, 20.47], [5.035, 2.828, 22.972], [-0.208, 5.313, 24.747], [1.531, 1.354, 24.358], [8.494, 3.875, 19.264], [5.116, 0.027, 20.563], [6.578, 7.945, 19.36], [-0.208, 9.394, 21.105], [-0.214, 9.194, 23.252], [-0.22, 0.059, 24.727], [8.537, 6.611, 24.372], [8.163, 4.882, 17.258], [6.784, 3.946, 23.269], [1.595, 4.368, 19.009], [3.282, 2.501, 24.787], [-0.211, 7.757, 24.786], [2.307, 6.46, 14.159], [7.776, 0.574, 14.846], [4.806, 0.756, 15.061], [1.265, 2.083, 14.771], [7.871, 6.28, 18.651], [3.617, 9.095, 15.157], [6.101, 9.194, 15.698], [7.842, 2.039, 14.397], [2.579, 7.531, 15.642], [5.326, 9.481, 18.991], [4.288, 6.565, 15.966], [8.652, 8.492, 15.846], [9.814, 7.564, 16.259], [1.186, 2.025, 17.702], [9.41, 6.096, 16.093], [5.004, 9.753, 14.8], [8.033, 9.52, 18.561], [5.275, 5.477, 15.518], [7.813, 10.119, 16.651], [0.074, 2.074, 16.25], [6.612, 5.681, 16.202], [6.556, 2.784, 14.719], [9.003, 2.759, 15.09], [10.08, 7.829, 17.734], [0.587, 7.933, 15.452], [5.387, 2.257, 16.296], [5.506, 5.632, 14.021], [9.862, 3.585, 17.282]]}, "run_times": ["melt and quench of 2 cells with the learned potential PET-MAD, 64 runs (172 atoms): 2,159 to 6,848 s each on 4 vCPUs (AMD EPYC, Intel Xeon).", "r²SCAN relaxation, 127 runs (172 atoms): 137 to 785 s each on 16 vCPUs (AMD EPYC, Intel Xeon).", "HSE06 single point, 4 runs (172 atoms): 536 to 922 s each on 16 vCPUs (AMD EPYC, Intel Xeon)."]}